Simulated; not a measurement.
{"formula": "CoP4O12", "space_group": "P2_1", "property": "Bader charges", "method": {"name": "r²SCAN+U (U = 2.3 eV on Co), with Bader's analysis of the density", "program": "our DFT code", "known_error": "In our tests on over 100 crystals, our DFT code's and VASP's mean charges of an element differed by 0.01 e in the median, and by about 0.3 e at most, in perchlorates, where our DFT code's match a calculation with all the electrons."}, "notes": ["Sites are numbered by element in the order of the structure's list, and are given only where an element's atoms differ by 0.05 e or more.", "A Bader charge is not an oxidation state: in a salt it's usually smaller, and in an alloy it also counts how the atoms share the space.", "Our own script averages the atoms' charges, and gives any maximum of the density on a bond between two like atoms of a non-metal or metalloid to those atoms.", "The remaining notes are on the crystal's structure and ground state.", "In our tests on oxides, the gap in r²SCAN with a U missed measured ones by 0.5 eV on average, and was about as often too wide as too narrow.", "r²SCAN+U can choose the wrong magnetic order, or give one to a crystal that really has none."], "structure": {"cell": {"a": 5.217, "b": 13.117, "c": 7.211, "beta": 100.1}, "sites": [["Co", "2a", 0.0058, -0.0011, 0.0108], ["P", "2a", 0.3263, 0.5943, 0.3748], ["P", "2a", 0.3775, 0.931, 0.3934], ["P", "2a", 0.4792, 0.3649, 0.9613], ["P", "2a", 0.4855, 0.1379, 0.9678], ["O", "2a", 0.1193, 0.5269, 0.2672], ["O", "2a", 0.1222, 0.9589, 0.274], ["O", "2a", 0.2008, 0.6925, 0.4242], ["O", "2a", 0.2236, 0.3747, 0.0236], ["O", "2a", 0.2288, 0.1269, 0.0275], ["O", "2a", 0.2888, 0.5763, 0.9339], ["O", "2a", 0.299, 0.9293, 0.9432], ["O", "2a", 0.3899, 0.8681, 0.5648], ["O", "2a", 0.4176, 0.7517, 0.0123], ["O", "2a", 0.4397, 0.3815, 0.7393], ["O", "2a", 0.4506, 0.1171, 0.7444], ["O", "2a", 0.476, 0.5398, 0.5537]], "relaxed_in": "r²SCAN+U (U = 2.3 eV on Co)", "starting_structure": "a calculated one from the Alexandria database"}, "values": {"mean_charges_e": {"Co": 1.92, "P": 3.88, "O": -1.45}, "charges_of_unlike_sites_e": {"O1": -1.35, "O2": -1.45, "O3": -1.12, "O4": -1.45, "O5": -1.47, "O6": -1.47, "O7": -1.45, "O8": -1.32, "O9": -1.6, "O10": -1.59, "O11": -1.58, "O12": -1.57}, "mean_basin_volumes_Å3": {"Co": 7.5, "P": 2.9, "O": 16.4}}, "ground_state": {"method": "r²SCAN+U", "program": "our DFT code", "energy_above_hull_meV_per_atom": 88, "magnetic_order": "antiferromagnetic", "kind_of_order_is_decided_in_this_method": false}, "notes_on_the_results": {"notes": ["The basins leave out 11% of the cell, where the density is under 0.001 electrons per bohr³."]}, "run_times": {"this_property": ["Our DFT code, r²SCAN+U single point with Bader charges (68 atoms, 40 k-points, spin-polarised): 3.8 min on 16 vCPUs (AMD EPYC)."]}}